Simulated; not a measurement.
{"formula": "LiNbFeSn", "space_group": "F-43m", "property": "effective masses", "method": {"name": "r²SCAN without spin–orbit coupling or phonons, as the bare bands' conductivity masses, averaged over each edge's carriers at 300 K", "program": "The DFT code and BoltzTraP2 26.3.1", "known_error": "We have no test on the edges of a gap that may lie between d levels, whose masses depend strongly on the functional."}, "notes": ["The distance to the next band is the least at one k-point, among the states within 0.1 eV of the edge.", "Spin–orbit coupling splits a degenerate valence top, and in our tests on nine cubic crystals made the holes' density-of-states mass 1.8 times lighter.", "The remaining notes are on the crystal's structure and ground state.", "r²SCAN puts the magnetic metals Cr, Fe and Co too low in energy beside many of their compounds, so one that has been made can seem unstable, most of all where that element is among its competing phases.", "In an intermetallic compound, boride, carbide or silicide of a transition metal, the gap in r²SCAN can be too wide as well as too narrow."], "values": {"electron_mass_mₑ": 0.48, "electron_density_of_states_mass_mₑ": 1.0, "effective_density_of_conduction_states_at_300_K_per_cm3": 2.5e+19, "conduction_bottom_at": "X", "distance_to_the_next_conduction_band_eV": 0.32, "hole_mass_mₑ": 0.94, "hole_density_of_states_mass_mₑ": 3.8, "effective_density_of_valence_states_at_300_K_per_cm3": 1.9e+20, "valence_top_at": "L", "distance_to_the_next_valence_band_eV": 0.0}, "structure": {"cell": {"a": 6.119}, "sites": [["Li", "4a", 0, 0, 0], ["Nb", "4c", 0.25, 0.25, 0.25], ["Fe", "4b", 0.5, 0.5, 0.5], ["Sn", "4d", 0.75, 0.75, 0.75]], "relaxed_in": "r²SCAN", "starting_structure": "a calculated one from the Open Quantum Materials Database"}, "ground_state": {"method": "r²SCAN", "program": "dft", "energy_above_hull_meV_per_atom": 127, "magnetic_order": "none"}, "notes_on_the_results": {"notes": ["Two bands meet at the valence top, to within 5 meV."]}, "run_times": {"this_property": ["r²SCAN single point with band energies, 6 runs (4 atoms, 7×7×7 k-mesh): from 3 s (bands at 45 k-points) to 15 s (bands at 320 k-points) on 4 vCPUs (Intel Xeon), summing to 49 s.", "BoltzTraP2, band interpolation and Boltzmann transport (4 atoms, 4 bands, 435 irreducible k-points): 33 s on 4 vCPUs (Intel Xeon).", "Together these used 5.5 vCPU-minutes."]}}